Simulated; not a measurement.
{"series": "Monolayers of SnS's type, with X and Se", "what_changes": "the element X", "about": "These values are gathered from the members' own records, and the series may have further members that aren't given here. A pair of members is compared in the methods that have both. The methods disagree on it if two put it in opposite orders, each by more than any stated margin, and it's otherwise too close to tell if one is within that margin. Signs are counted likewise. A percentage is null where the mean size is within the margin. Agreement between methods doesn't show that they're right.", "quantities": [{"quantity": "the size of the polarisation along x, in pC/m", "methods_and_checks": ["Plane-wave PAW DFT in VASP, for free-standing layers with static nuclei, each in its method's own structure. Any values in HSE06 or the RPA are instead single points on the r²SCAN+rVV10 structures. Each layer's type of structure is assumed, and it may never have been made in that form. The layer has two puckered planes, in a rectangular cell of 4 atoms. Its polar shift is the metals' along x (armchair), against the chalcogens that they face across the layer. The barrier is the top of the path over the polar form, with that form's lattice held. A free lattice could instead turn its polar axis by way of the form with the shift along the diagonal, which lies far lower. Polarisations, energies and gaps weren't checked against measurements. r²SCAN+rVV10's polar displacements are 21% off those measured in bulk crystals."], "members": [{"member": "GeSe", "note": "In r²SCAN+rVV10 and r²SCAN another form lies lower. In PBEsol and LDA its energies are single points with 20×20 k-points, which is finer than in most cases. Its own record lists a doubt.", "r²SCAN+rVV10": 494.0, "r²SCAN": 513.0, "PBEsol": 285.0, "LDA": 284.0, "HSE06": 489.0}, {"member": "PbSe", "r²SCAN+rVV10": 0.0, "r²SCAN": 0.0, "PBEsol": 0.0, "LDA": 0.0}, {"member": "SiSe", "note": "In r²SCAN+rVV10, r²SCAN, PBEsol and LDA another form lies lower. In PBEsol and LDA its energies are single points with 20×20 k-points, which is finer than in most cases. Its own record lists a doubt.", "r²SCAN+rVV10": 600.0, "r²SCAN": 602.0, "PBEsol": 372.0, "LDA": 372.0, "HSE06": 597.0}, {"member": "SnSe", "r²SCAN+rVV10": 306.0, "r²SCAN": 348.0, "HSE06": 303.0, "PBEsol": 0.0, "LDA": 0.0}], "agreement": {"margin": 2.0, "all methods": {"on_each_member's_sign": {"agree": 2, "disagree": 0, "too_close_to_tell": 2}, "on_each_pair's_order": {"agree": 5, "disagree": 0, "too_close_to_tell": 1}}, "r²SCAN against r²SCAN+rVV10": {"on_each_member's_sign": {"agree": 3, "disagree": 0, "too_close_to_tell": 1}, "on_each_pair's_order": {"agree": 6, "disagree": 0}, "mean_difference": 15.8, "mean_absolute_difference_as_percent_of_the_mean_size": 4.5, "mean_absolute_difference_in_changes_between_members_as_percent_of_their_mean_size": 7.2}, "PBEsol against r²SCAN+rVV10": {"on_each_member's_sign": {"agree": 2, "disagree": 0, "too_close_to_tell": 2}, "on_each_pair's_order": {"agree": 5, "disagree": 0, "too_close_to_tell": 1}, "mean_difference": -186.0, "mean_absolute_difference_as_percent_of_the_mean_size": 53.1, "mean_absolute_difference_in_changes_between_members_as_percent_of_their_mean_size": 47.1}, "LDA against r²SCAN+rVV10": {"on_each_member's_sign": {"agree": 2, "disagree": 0, "too_close_to_tell": 2}, "on_each_pair's_order": {"agree": 5, "disagree": 0, "too_close_to_tell": 1}, "mean_difference": -186.0, "mean_absolute_difference_as_percent_of_the_mean_size": 53.1, "mean_absolute_difference_in_changes_between_members_as_percent_of_their_mean_size": 47.1}, "HSE06 against r²SCAN+rVV10": {"on_each_member's_sign": {"agree": 3, "disagree": 0}, "on_each_pair's_order": {"agree": 3, "disagree": 0}, "mean_difference": -3.67, "mean_absolute_difference_as_percent_of_the_mean_size": 0.8, "mean_absolute_difference_in_changes_between_members_as_percent_of_their_mean_size": 0.7}}}, {"quantity": "the barrier to uniform reversal with the lattice held, in meV per cell", "methods_and_checks": ["Plane-wave PAW DFT in VASP, for free-standing layers with static nuclei, each in its method's own structure. Any values in HSE06 or the RPA are instead single points on the r²SCAN+rVV10 structures. Each layer's type of structure is assumed, and it may never have been made in that form. The layer has two puckered planes, in a rectangular cell of 4 atoms. Its polar shift is the metals' along x (armchair), against the chalcogens that they face across the layer. The barrier is the top of the path over the polar form, with that form's lattice held. A free lattice could instead turn its polar axis by way of the form with the shift along the diagonal, which lies far lower. Polarisations, energies and gaps weren't checked against measurements. r²SCAN+rVV10's polar displacements are 21% off those measured in bulk crystals."], "members": [{"member": "GeSe", "note": "In r²SCAN+rVV10 and r²SCAN another form lies lower. In PBEsol and LDA its energies are single points with 20×20 k-points, which is finer than in most cases. Its own record lists a doubt.", "r²SCAN+rVV10": 391.85, "r²SCAN": 500.38, "PBEsol": 22.8, "LDA": 19.46, "HSE06": 366.29}, {"member": "SiSe", "note": "In r²SCAN+rVV10, r²SCAN, PBEsol and LDA another form lies lower. In PBEsol and LDA its energies are single points with 20×20 k-points, which is finer than in most cases. Its own record lists a doubt.", "r²SCAN+rVV10": 732.4, "r²SCAN": 794.72, "PBEsol": 47.21, "LDA": 43.83, "HSE06": 773.84}, {"member": "SnSe", "r²SCAN+rVV10": 66.63, "r²SCAN": 114.68, "HSE06": 58.39, "RPA@PBEsol": 64.61}], "agreement": {"margin": 0.5, "all methods": {"on_each_member's_sign": {"agree": 3, "disagree": 0}, "on_each_pair's_order": {"agree": 3, "disagree": 0}}, "r²SCAN against r²SCAN+rVV10": {"on_each_member's_sign": {"agree": 3, "disagree": 0}, "on_each_pair's_order": {"agree": 3, "disagree": 0}, "mean_difference": 73.0, "mean_absolute_difference_as_percent_of_the_mean_size": 18.4, "mean_absolute_difference_in_changes_between_members_as_percent_of_their_mean_size": 9.1}, "HSE06 against r²SCAN+rVV10": {"on_each_member's_sign": {"agree": 3, "disagree": 0}, "on_each_pair's_order": {"agree": 3, "disagree": 0}, "mean_difference": 2.55, "mean_absolute_difference_as_percent_of_the_mean_size": 6.3, "mean_absolute_difference_in_changes_between_members_as_percent_of_their_mean_size": 10.1}, "PBEsol against r²SCAN+rVV10": {"on_each_member's_sign": {"agree": 2, "disagree": 0}, "on_each_pair's_order": {"agree": 1, "disagree": 0}, "mean_difference": -527.0, "mean_absolute_difference_as_percent_of_the_mean_size": 93.8, "mean_absolute_difference_in_changes_between_members_as_percent_of_their_mean_size": 92.8}, "LDA against r²SCAN+rVV10": {"on_each_member's_sign": {"agree": 2, "disagree": 0}, "on_each_pair's_order": {"agree": 1, "disagree": 0}, "mean_difference": -530.0, "mean_absolute_difference_as_percent_of_the_mean_size": 94.4, "mean_absolute_difference_in_changes_between_members_as_percent_of_their_mean_size": 92.8}}}, {"quantity": "the energy with no polar shift over the polar form's, on that form's lattice, in meV per cell", "methods_and_checks": ["Plane-wave PAW DFT in VASP, for free-standing layers with static nuclei, each in its method's own structure. Any values in HSE06 or the RPA are instead single points on the r²SCAN+rVV10 structures. Each layer's type of structure is assumed, and it may never have been made in that form. The layer has two puckered planes, in a rectangular cell of 4 atoms. Its polar shift is the metals' along x (armchair), against the chalcogens that they face across the layer. The barrier is the top of the path over the polar form, with that form's lattice held. A free lattice could instead turn its polar axis by way of the form with the shift along the diagonal, which lies far lower. Polarisations, energies and gaps weren't checked against measurements. r²SCAN+rVV10's polar displacements are 21% off those measured in bulk crystals."], "members": [{"member": "GeSe", "note": "In r²SCAN+rVV10 and r²SCAN another form lies lower. In PBEsol and LDA its energies are single points with 20×20 k-points, which is finer than in most cases. Its own record lists a doubt.", "r²SCAN+rVV10": 556.0, "r²SCAN": 737.56, "PBEsol": 29.52, "LDA": 25.92, "HSE06": 518.86}, {"member": "PbSe", "r²SCAN+rVV10": 0.0, "r²SCAN": 0.0, "PBEsol": 0.0, "LDA": 0.0}, {"member": "SiSe", "note": "In r²SCAN+rVV10, r²SCAN, PBEsol and LDA another form lies lower. In PBEsol and LDA its energies are single points with 20×20 k-points, which is finer than in most cases. Its own record lists a doubt.", "r²SCAN+rVV10": 1114.29, "r²SCAN": 1246.64, "PBEsol": 60.49, "LDA": 56.63, "HSE06": 1144.61}, {"member": "SnSe", "r²SCAN+rVV10": 77.41, "r²SCAN": 152.32, "PBEsol": 0.0, "LDA": 0.0, "HSE06": 68.54}], "agreement": {"margin": 0.5, "all methods": {"on_each_member's_sign": {"agree": 2, "disagree": 0, "too_close_to_tell": 2}, "on_each_pair's_order": {"agree": 5, "disagree": 0, "too_close_to_tell": 1}}, "r²SCAN against r²SCAN+rVV10": {"on_each_member's_sign": {"agree": 3, "disagree": 0, "too_close_to_tell": 1}, "on_each_pair's_order": {"agree": 6, "disagree": 0}, "mean_difference": 97.2, "mean_absolute_difference_as_percent_of_the_mean_size": 22.2, "mean_absolute_difference_in_changes_between_members_as_percent_of_their_mean_size": 15.8}, "PBEsol against r²SCAN+rVV10": {"on_each_member's_sign": {"agree": 2, "disagree": 0, "too_close_to_tell": 2}, "on_each_pair's_order": {"agree": 5, "disagree": 0, "too_close_to_tell": 1}, "mean_difference": -414.0, "mean_absolute_difference_as_percent_of_the_mean_size": 94.8, "mean_absolute_difference_in_changes_between_members_as_percent_of_their_mean_size": 94.5}, "LDA against r²SCAN+rVV10": {"on_each_member's_sign": {"agree": 2, "disagree": 0, "too_close_to_tell": 2}, "on_each_pair's_order": {"agree": 5, "disagree": 0, "too_close_to_tell": 1}, "mean_difference": -416.0, "mean_absolute_difference_as_percent_of_the_mean_size": 95.3, "mean_absolute_difference_in_changes_between_members_as_percent_of_their_mean_size": 94.9}, "HSE06 against r²SCAN+rVV10": {"on_each_member's_sign": {"agree": 3, "disagree": 0}, "on_each_pair's_order": {"agree": 3, "disagree": 0}, "mean_difference": -5.23, "mean_absolute_difference_as_percent_of_the_mean_size": 4.4, "mean_absolute_difference_in_changes_between_members_as_percent_of_their_mean_size": 6.5}}}, {"quantity": "the polar shift along x, in Å", "methods_and_checks": ["Plane-wave PAW DFT in VASP, for free-standing layers with static nuclei, each in its method's own structure. Any values in HSE06 or the RPA are instead single points on the r²SCAN+rVV10 structures. Each layer's type of structure is assumed, and it may never have been made in that form. The layer has two puckered planes, in a rectangular cell of 4 atoms. Its polar shift is the metals' along x (armchair), against the chalcogens that they face across the layer. The barrier is the top of the path over the polar form, with that form's lattice held. A free lattice could instead turn its polar axis by way of the form with the shift along the diagonal, which lies far lower. Polarisations, energies and gaps weren't checked against measurements. r²SCAN+rVV10's polar displacements are 21% off those measured in bulk crystals."], "members": [{"member": "GeSe", "note": "In r²SCAN+rVV10 and r²SCAN another form lies lower. In PBEsol and LDA its energies are single points with 20×20 k-points, which is finer than in most cases. Its own record lists a doubt.", "r²SCAN+rVV10": 0.577, "r²SCAN": 0.648, "PBEsol": 0.245, "LDA": 0.233}, {"member": "PbSe", "r²SCAN+rVV10": -0.001, "r²SCAN": -0.003, "PBEsol": 0.0, "LDA": 0.0}, {"member": "SiSe", "note": "In r²SCAN+rVV10, r²SCAN, PBEsol and LDA another form lies lower. In PBEsol and LDA its energies are single points with 20×20 k-points, which is finer than in most cases. Its own record lists a doubt.", "r²SCAN+rVV10": 0.744, "r²SCAN": 0.79, "PBEsol": 0.286, "LDA": 0.279}, {"member": "SnSe", "r²SCAN+rVV10": 0.364, "r²SCAN": 0.443, "PBEsol": 0.007, "LDA": 0.003}], "agreement": {"margin": 0.01, "all methods": {"on_each_member's_sign": {"agree": 2, "disagree": 0, "too_close_to_tell": 2}, "on_each_pair's_order": {"agree": 5, "disagree": 0, "too_close_to_tell": 1}}, "r²SCAN against r²SCAN+rVV10": {"on_each_member's_sign": {"agree": 3, "disagree": 0, "too_close_to_tell": 1}, "on_each_pair's_order": {"agree": 6, "disagree": 0}, "mean_difference": 0.0485, "mean_absolute_difference_as_percent_of_the_mean_size": 11.7, "mean_absolute_difference_in_changes_between_members_as_percent_of_their_mean_size": 10.9}, "PBEsol against r²SCAN+rVV10": {"on_each_member's_sign": {"agree": 2, "disagree": 0, "too_close_to_tell": 2}, "on_each_pair's_order": {"agree": 5, "disagree": 0, "too_close_to_tell": 1}, "mean_difference": -0.286, "mean_absolute_difference_as_percent_of_the_mean_size": 68.1, "mean_absolute_difference_in_changes_between_members_as_percent_of_their_mean_size": 57.3}, "LDA against r²SCAN+rVV10": {"on_each_member's_sign": {"agree": 2, "disagree": 0, "too_close_to_tell": 2}, "on_each_pair's_order": {"agree": 5, "disagree": 0, "too_close_to_tell": 1}, "mean_difference": -0.292, "mean_absolute_difference_as_percent_of_the_mean_size": 69.5, "mean_absolute_difference_in_changes_between_members_as_percent_of_their_mean_size": 57.8}}}, {"quantity": "the gap, in eV", "methods_and_checks": ["Plane-wave PAW DFT in VASP, for free-standing layers with static nuclei, each in its method's own structure. Any values in HSE06 or the RPA are instead single points on the r²SCAN+rVV10 structures. Each layer's type of structure is assumed, and it may never have been made in that form. The layer has two puckered planes, in a rectangular cell of 4 atoms. Its polar shift is the metals' along x (armchair), against the chalcogens that they face across the layer. The barrier is the top of the path over the polar form, with that form's lattice held. A free lattice could instead turn its polar axis by way of the form with the shift along the diagonal, which lies far lower. Polarisations, energies and gaps weren't checked against measurements. r²SCAN+rVV10's polar displacements are 21% off those measured in bulk crystals."], "members": [{"member": "GeSe", "note": "In r²SCAN+rVV10 and r²SCAN another form lies lower. In PBEsol and LDA its energies are single points with 20×20 k-points, which is finer than in most cases. Its own record lists a doubt.", "r²SCAN+rVV10": 1.577, "r²SCAN": 1.799, "PBEsol": 0.867, "PBEsol with spin–orbit coupling": 0.84, "LDA": 0.807, "HSE06": 1.878}, {"member": "PbSe", "r²SCAN+rVV10": 1.656, "r²SCAN": 1.695, "PBEsol": 1.145, "LDA": 1.056, "HSE06": 1.859}, {"member": "SiSe", "note": "In r²SCAN+rVV10, r²SCAN, PBEsol and LDA another form lies lower. In PBEsol and LDA its energies are single points with 20×20 k-points, which is finer than in most cases. Its own record lists a doubt.", "r²SCAN+rVV10": 1.498, "r²SCAN": 1.559, "PBEsol": 0.345, "PBEsol with spin–orbit coupling": 0.333, "LDA": 0.326, "HSE06": 1.919}, {"member": "SnSe", "r²SCAN+rVV10": 1.376, "r²SCAN": 1.476, "PBEsol": 0.643, "PBEsol with spin–orbit coupling": 0.599, "LDA": 0.598, "HSE06": 1.61}], "agreement": {"margin": 0.02, "all methods": {"on_each_member's_sign": {"agree": 4, "disagree": 0}, "on_each_pair's_order": {"agree": 2, "disagree": 4}}, "r²SCAN against r²SCAN+rVV10": {"on_each_member's_sign": {"agree": 4, "disagree": 0}, "on_each_pair's_order": {"agree": 5, "disagree": 1}, "mean_difference": 0.106, "mean_absolute_difference_as_percent_of_the_mean_size": 6.9, "mean_absolute_difference_in_changes_between_members_as_percent_of_their_mean_size": 64.0}, "PBEsol against r²SCAN+rVV10": {"on_each_member's_sign": {"agree": 4, "disagree": 0}, "on_each_pair's_order": {"agree": 5, "disagree": 1}, "mean_difference": -0.777, "mean_absolute_difference_as_percent_of_the_mean_size": 50.9, "mean_absolute_difference_in_changes_between_members_as_percent_of_their_mean_size": 212.1}, "LDA against r²SCAN+rVV10": {"on_each_member's_sign": {"agree": 4, "disagree": 0}, "on_each_pair's_order": {"agree": 5, "disagree": 1}, "mean_difference": -0.83, "mean_absolute_difference_as_percent_of_the_mean_size": 54.4, "mean_absolute_difference_in_changes_between_members_as_percent_of_their_mean_size": 187.6}, "HSE06 against r²SCAN+rVV10": {"on_each_member's_sign": {"agree": 4, "disagree": 0}, "on_each_pair's_order": {"agree": 3, "disagree": 2, "too_close_to_tell": 1}, "mean_difference": 0.29, "mean_absolute_difference_as_percent_of_the_mean_size": 19.0, "mean_absolute_difference_in_changes_between_members_as_percent_of_their_mean_size": 78.5}, "PBEsol with spin–orbit coupling against r²SCAN+rVV10": {"on_each_member's_sign": {"agree": 3, "disagree": 0}, "on_each_pair's_order": {"agree": 2, "disagree": 1}, "mean_difference": -0.893, "mean_absolute_difference_as_percent_of_the_mean_size": 60.2, "mean_absolute_difference_in_changes_between_members_as_percent_of_their_mean_size": 212.9}}}]}